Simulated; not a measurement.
{"formula": "Ni2Ta11Se8", "space_group": "Pnnm", "property": "Bader charges", "method": {"name": "r²SCAN, with Bader's analysis of the density", "program": "our DFT code", "known_error": "In our tests on over 100 crystals, our DFT code's and VASP's mean charges of an element differed by 0.01 e in the median, and by about 0.3 e at most, in perchlorates, where our DFT code's match a calculation with all the electrons."}, "notes": ["Sites are numbered by element in the order of the structure's list, and are given only where an element's atoms differ by 0.05 e or more.", "A Bader charge is not an oxidation state: in a salt it's usually smaller, and in an alloy it also counts how the atoms share the space.", "Our own script averages the atoms' charges, and gives any maximum of the density on a bond between two like atoms of a non-metal or metalloid to those atoms.", "Electrons between the atoms, as in an electride, count as an atom's unless the density has a maximum there.", "The values leave out spin–orbit coupling."], "caution": "The crystal's structure or ground state is in some doubt; see the notes after the results.", "structure": {"cell": {"a": 12.049, "b": 19.534, "c": 3.44}, "sites": [["Ni", "4g", 0.0911, 0.1294, 0], ["Ta", "2a", 0, 0, 0], ["Ta", "4g", 0.0555, 0.7589, 0], ["Ta", "4g", 0.3221, 0.5515, 0], ["Ta", "4g", 0.3227, 0.1452, 0], ["Ta", "4g", 0.3474, 0.7123, 0], ["Ta", "4g", 0.4362, 0.3849, 0], ["Se", "4g", 0.1112, 0.5543, 0], ["Se", "4g", 0.2068, 0.9454, 0], ["Se", "4g", 0.2825, 0.2858, 0], ["Se", "4g", 0.4624, 0.8242, 0]], "relaxed_in": "r²SCAN", "starting_structure": "a measured one from the Crystallography Open Database"}, "values": {"mean_charges_e": {"Ni": -1.43, "Ta": 0.96, "Se": -0.96}, "charges_of_unlike_sites_e": {"Ta1": 0.54, "Ta2": 0.96, "Ta3": 1.12, "Ta4": 0.98, "Ta5": 0.99, "Ta6": 0.95, "Se1": -0.82, "Se2": -0.98, "Se3": -1.11, "Se4": -0.93}, "mean_basin_volumes_Å3": {"Ni": 14.5, "Ta": 15.3, "Se": 25.9}}, "ground_state": {"method": "r²SCAN", "program": "our DFT code", "energy_above_hull_meV_per_atom": 8, "magnetic_order": "ferromagnetic", "kind_of_order_is_decided_in_this_method": false}, "notes_on_the_results": {"notes": ["The remaining notes are on the crystal's structure and ground state.", "The magnetic order is undecided, since the lowest states are too close to rank with confidence. DFT often gives a metal weak moments that the real one lacks, so this one's may not be real."]}, "run_times": {"this_property": ["Our DFT code, r²SCAN single point with Bader charges (42 atoms, 120 k-points, spin-polarised): 8.0 min on 16 vCPUs (AMD EPYC)."]}}